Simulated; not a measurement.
{"formula": "Sr3Y3ScTe8", "space_group": "R-3m", "property": "relaxed structure and formation energy", "method": {"name": "r²SCAN+rVV10", "program": "dft"}, "notes": ["A learned potential took the relaxation's first steps, and DFT finished it. No distortion of lower symmetry was looked for, except any that an order of spins or orbitals brings, so the crystal may be unstable against one.", "The values with spin–orbit coupling rest on a further run, with no atom moved. All the others leave it out.", "The hull is built from a list of measured and predicted phases of these elements, in the same method. Most of those were relaxed by a learned potential and then loosely by DFT, which in a few left the potential's cell as it was.", "In our tests the cohesive energies of 22 transition metals missed by 0.4 eV per atom on average, and a compound carries its elements' errors in proportion.", "The states at the Fermi level are averaged over about 0.1 eV.", "A label such as Te1 counts that element's sites, in the structure's order.", "Our list of phases has no other structure of this formula, so none was compared."], "structure": {"cell": {"a": 8.789, "c": 22.682}, "sites": [["Sr", "9d", 0.5, 0, 0.5], ["Y", "9e", 0.5, 0, 0], ["Sc", "3a", 0, 0, 0], ["Te", "6c", 0, 0, 0.2559], ["Te", "18h", 0.1639, 0.8361, 0.0752]], "relaxed_in": "r²SCAN+rVV10", "before_relaxation": {"source": "a calculated one from the Alexandria database", "space_group": "R-3m", "cell": {"a": 8.837, "c": 22.932}, "sites": [["Sr", "9d", 0.5, 0, 0.5], ["Y", "9e", 0.5, 0, 0], ["Sc", "3a", 0, 0, 0], ["Te", "6c", 0, 0, 0.256], ["Te", "18h", 0.1633, 0.8367, 0.0747]]}}, "values": {"formation_energy_eV_per_atom": -1.745, "energy_above_hull_meV_per_atom": 42, "cohesive_energy_eV_per_atom": 4.62, "band_gap_eV": 0.0, "states_at_fermi_level_per_eV_per_atom": 0.35, "unenhanced_sommerfeld_coefficient_mJ_per_K2_per_mol_of_atoms": 0.83, "density_g_per_cm3": 5.24, "volume_Å3_per_atom": 33.72, "magnetic_order": "none", "formation_energy_with_spin_orbit_eV_per_atom": -1.736, "band_gap_with_spin_orbit_eV": 0.0, "states_at_fermi_level_with_spin_orbit_per_eV_per_atom": 0.35, "dimensions_of_bonding": 3, "is_polar": false, "nearest_neighbours_Å": {"Sc–Te": 3.02, "Y–Te": 3.08, "Sr–Te": 3.25}, "neighbours": {"Sr": "6 Te (2 at 3.25 and 4 at 3.26 Å) [SrTe₆ octahedron, angles 83 to 97°]", "Y": "6 Te (4 at 3.08 and 2 at 3.09 Å) [YTe₆ octahedron, angles 87 to 93°]", "Sc": "6 Te at 3.02 Å [ScTe₆ octahedron]", "Te1": "3 Y at 3.09 Å and 3 Sr at 3.25 Å", "Te2": "1 Sc at 3.02 Å, 2 Y at 3.08 Å and 2 Sr at 3.26 Å"}, "lowest_mixture_of_other_formulas": [{"formula": "SrTe", "space_group": "Fm-3m", "share_of_atoms": 0.4, "formation_energy_eV_per_atom": -2.04, "structure_is_from": "the Materials Project"}, {"formula": "Y3Te4", "space_group": "C2/m", "share_of_atoms": 0.233, "formation_energy_eV_per_atom": -1.682, "structure_is_by_analogy": true}, {"formula": "Y5Te6", "space_group": "C2/m", "share_of_atoms": 0.22, "formation_energy_eV_per_atom": -1.663, "structure_is_from": "Alexandria"}, {"formula": "Sc5Te6", "space_group": "P-3m1", "share_of_atoms": 0.147, "formation_energy_eV_per_atom": -1.443, "structure_is_by_analogy": true}], "energy_above_that_mixture_meV_per_atom": 42}, "notes_on_the_results": {"notes": ["Through its 6 Te, Sr shares edges with 4 Sr, 4 Y and 2 Sc, and corners with 6 Y. Through its 6 Te, Y shares edges with 4 Sr, 4 Y and 2 Sc, and corners with 6 Sr. Through its 6 Te, Sc shares edges with 6 Sr and 6 Y.", "The formation energy is relative to fcc Sr (ferromagnetic in r²SCAN+rVV10, unlike the real metal; the moments lower that metal by about 8 meV per Sr atom), hcp Y (ferromagnetic in r²SCAN+rVV10, unlike the real metal; the moments lower that metal by about 40 meV per Y atom), hcp Sc (ferromagnetic in r²SCAN+rVV10, unlike the real metal; the moments lower that metal by about 40 meV per Sc atom) and trigonal Te.", "No lower state came from starting with parallel spins.", "Its Fermi level lies about 0.8 eV above a gap of about 1.1 eV, with 2 electrons between them for every 15 atoms."], "on_the_method": {"known_error": "On compounds with a large volume per atom in our tests, it missed measured formation enthalpies by 0.06 eV per atom and volumes by 1.7% on average. Its competing phases and elements may have used any of our builds. Put on one zero, their energies agreed within 0.13 meV per atom in nine of ten, but about one magnetic run in fifty ended in another state."}}, "run_times": {"relaxation_and_ground_state": ["The learned potential PET-MAD, first guess at the structure, which DFT may not use (15 atoms): 11 s on 4 vCPUs (Intel Xeon).", "r²SCAN+rVV10 single point, 2 runs (15 atoms): 10 s (4×4×4 k-mesh, light settings) and 15 s (25 k-points, spin-polarised) on 4 vCPUs (AMD EPYC).", "r²SCAN+rVV10 single point, 3 runs (15 atoms): from 9 s (4×4×4 k-mesh, spin-polarised, light settings) to 10 s (6×6×6 k-mesh) on 16 vCPUs (AMD EPYC), summing to 28 s.", "r²SCAN+rVV10 relaxation (15 atoms, 108 k-points, 5 steps): 11 s on 16 vCPUs (AMD EPYC).", "r²SCAN+rVV10 single point with band energies (15 atoms, 98 k-points, bands at 60 k-points): 12 s on 16 vCPUs (AMD EPYC).", "r²SCAN+rVV10 single point with density of states (15 atoms, 50 k-points, 400-point k-mesh for the density of states): 15 s on 16 vCPUs (AMD EPYC).", "r²SCAN+rVV10+SOC single point with density of states (15 atoms, 50 k-points, 400-point k-mesh for the density of states): 27 s on 16 vCPUs (AMD EPYC).", "Together these used 27 vCPU-minutes."]}}